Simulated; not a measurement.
{"formula": "MgCo3O6", "space_group": "C2", "property": "band gap", "method": {"name": "HSE06, without phonons or spin–orbit coupling", "program": "dft", "known_error": "In our tests on 44 magnetic insulators of 3d metals, HSE06 missed the measured gap, mostly an edge of absorption, by 0.7 eV on average, and was usually too wide."}, "notes": ["Whether the gap is direct is judged in the zone of the magnetic cell, which is twice as large as the crystal's primitive cell and folds its bands.", "Excitations within a partly filled d shell can absorb light far below this gap.", "The remaining notes are on the crystal's structure and ground state.", "The crystal's structure is within 0.1 Å of space group C2/m.", "r²SCAN+U can choose the wrong magnetic order, or give one to a crystal that really has none.", "With a U, an order of the d orbitals can distort a crystal far more than it really does."], "structure": {"cell": {"a": 4.841, "b": 8.362, "c": 5.109, "beta": 108.83}, "sites": [["Mg", "2a", 0, 0, 0], ["Co", "2b", 0, 0.1721, 0.5], ["Co", "2b", 0, 0.5031, 0.5], ["Co", "2b", 0, 0.8347, 0.5], ["O", "4c", 0.225, 0.0052, 0.7052], ["O", "4c", 0.2397, 0.3395, 0.7062], ["O", "4c", 0.2459, 0.6656, 0.7066]], "relaxed_in": "r²SCAN+U (U = 2.3 eV on Co)", "starting_structure": "a calculated one, made by putting other elements into a structure from the Materials Project or the Crystallography Open Database and relaxing it with the learned potential PET-OMat"}, "values": {"band_gap_eV": 2.63, "gap_type": "indirect, but nearly direct", "least_direct_gap_eV": 2.66, "sizes_of_the_largest_moments_within_atomic_spheres_μB": {"Co": 1.04}}, "ground_state": {"method": "r²SCAN+U", "program": "dft", "energy_above_hull_meV_per_atom": 69, "band_gap_eV": 1.6, "magnetic_order": "antiferromagnetic"}, "notes_on_the_results": {"notes": ["The remaining notes are on the crystal's structure and ground state.", "The crystal's relaxation began in space group C2/m with 10 atoms in the primitive cell, and didn't keep that symmetry."]}, "run_times": {"this_property": ["HSE06 single point with band energies (20 atoms, 45 k-points, bands at 9 k-points, spin-polarised): 82 s on 16 vCPUs (AMD EPYC)."]}}